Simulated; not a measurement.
{"formula": "AcCoAsO6", "space_group": "C2", "property": "effective masses", "method": {"name": "r²SCAN+U without spin–orbit coupling or phonons, as the bare bands' conductivity masses, averaged over each edge's carriers at 300 K", "program": "The DFT code and BoltzTraP2 26.3.1"}, "notes": ["A carrier's mass is the harmonic mean over directions.", "The distance to the next band is the least at one k-point, among the states within 0.1 eV of the edge.", "The moments are held in their order, which a real crystal may have lost at 300 K. Another order, even of nearly the same energy, can halve or double a heavy mass.", "These masses can depend strongly on the U, and with the same U two codes differed by a quarter in one of our tests. Real carriers in such a crystal may hop as small polarons, which are left out.", "The remaining notes are on the crystal's structure and ground state.", "The crystal's structure is within 0.1 Å of space group P312.", "In our tests on oxides, the gap in r²SCAN with a U missed measured ones by 0.5 eV on average, and was about as often too wide as too narrow.", "r²SCAN+U can choose the wrong magnetic order, or give one to a crystal that really has none.", "With a U, an order of the d orbitals can distort a crystal far more than it really does."], "caution": "Some of these results are doubtful; see the notes after them.", "values": {"electron_mass_mₑ": 17, "electron_masses_by_direction_mₑ": {"at 3° from the normal to the bc plane": 8.3, "at 3° from c": 34, "along b": 44}, "electron_density_of_states_mass_mₑ": 10, "effective_density_of_conduction_states_at_300_K_per_cm3": 7.9e+20, "distance_to_the_next_conduction_band_of_its_spin_eV": 0.19, "hole_mass_mₑ": 4.6, "hole_masses_by_direction_mₑ": {"at 20° from c": 3.1, "along b": 4.4, "at 20° from the normal to the bc plane": 10}, "hole_density_of_states_mass_mₑ": 4.6, "effective_density_of_valence_states_at_300_K_per_cm3": 2.4e+20, "distance_to_the_next_valence_band_of_its_spin_eV": 0.19}, "structure": {"cell": {"a": 4.945, "b": 8.491, "c": 5.396, "beta": 90.65}, "sites": [["Co", "2a", 0, 0, 0], ["Ac", "2b", 0, 0.3311, 0.5], ["As", "2a", 0, 0.6626, 0], ["O", "4c", 0.1131, 0.8264, 0.1939], ["O", "4c", 0.1875, 0.5238, 0.1948], ["O", "4c", 0.1977, 0.1363, 0.1945]], "relaxed_in": "r²SCAN+U (U = 2.3 eV on Co)", "starting_structure": "a calculated one from the Alexandria database"}, "ground_state": {"method": "r²SCAN+U", "program": "dft", "energy_above_hull_meV_per_atom": 107, "magnetic_order": "antiferromagnetic"}, "notes_on_the_results": {"notes": ["The gap of these bands, 1.82 eV, is well under HSE06's, 3.04, but HSE06 can overstate the gaps of such compounds, so either may be the nearer.", "The magnetic cell is twice as large as the crystal's primitive cell. That folds the bands, so the next band can be the same one, brought from another wavevector.", "The remaining notes are on the crystal's structure and ground state.", "The crystal's relaxation began in space group P312 with 9 atoms in the primitive cell, and didn't keep that symmetry."], "on_the_method": {"known_error": "We have no test on magnets or on bands as narrow as its electrons' and holes', whose masses depend strongly on the functional and the U, and whose real carriers often hop as small polarons."}}, "run_times": {"this_property": ["r²SCAN+U single point with band energies, 4 runs (18 atoms, 192 k-points, spin-polarised): from 2.2 min (bands at 84 k-points) to 5.7 min (bands at 320 k-points) on 16 vCPUs (Intel Xeon), summing to 17 min.", "BoltzTraP2, band interpolation and Boltzmann transport (18 atoms, 14 bands, 313 irreducible k-points): 5 s on 4 vCPUs (AMD EPYC).", "Together these used 4.6 vCPU-hours."]}}